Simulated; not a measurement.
{"formula": "Co5Ru", "space_group": "Cm", "property": "magnetic ground state among collinear orders", "method": {"name": "r²SCAN", "program": "dft", "known_error": "On metals of V to Ni other than oxides and halides in our tests, it told rightly whether a magnet has a net moment or is an antiferromagnet in 82 of 96, made strong magnets' net moments 14% too large on average, and gave moments to 13 of 22 that have no magnetic order. Its competing phases and elements may have used any of our builds. Put on one zero, their energies agreed within 0.13 meV per atom in nine of ten, but about one magnetic run in fifty ended in another state."}, "notes": ["The moments are spins alone, and a site's is that within a sphere whose radius is about 0.4 of its atom's shortest bond.", "A label such as Co1 counts that element's sites, in the structure's order.", "Moments that are too large can reverse the polarisation's sign, as they do in iron.", "r²SCAN puts the magnetic metals Cr, Fe and Co too low in energy beside many of their compounds, so one that has been made can seem unstable, most of all where that element is among its competing phases.", "In our tests r²SCAN made most magnetic metals' net moments too large, a few by over half. A weak moment can be several times too large, and even a large one may not be real."], "caution": "Some of these results are doubtful; see the notes after them.", "structure": {"cell": {"a": 9.32, "b": 2.535, "c": 5.953, "beta": 105.35}, "sites": [["Co", "2a", 0, 0, 0], ["Co", "2a", 0.0502, 0, 0.5936], ["Co", "2a", 0.3433, 0, 0.6574], ["Co", "2a", 0.3896, 0, 0.2773], ["Co", "2a", 0.6718, 0, 0.3357], ["Ru", "2a", 0.7179, 0, 0.934]], "relaxed_in": "r²SCAN", "starting_structure": "a calculated one from the Alexandria database"}, "values": {"magnetic_order": "ferromagnetic", "kind_of_order_is_decided_in_this_method": true, "net_moment_μB_per_formula_unit": 9.5, "magnetisation_T": 1.63, "site_moments_μB": {"Co1": 1.88, "Co2": 1.91, "Co3": 1.95, "Co4": 1.92, "Co5": 1.98, "Ru": 0.52}, "spin_polarisation_at_fermi_level_percent": -60, "list_of_orders": [{"order": "parallel spins", "energy_meV_per_magnetic_atom": 0}, {"order": "spins opposed in none of the Co3–Co4 pairs at 2.41 Å, none of the Co2–Co5 pairs at 2.48 Å, none of the Co3–Co5 pairs at 2.49 Å, none of the Co1–Co4 pairs at 2.51 Å and all of the Co1–Co3 pairs at 2.51 Å", "energy_meV_per_magnetic_atom": 74}, {"order": "spins opposed in none of the Co3–Co4 pairs at 2.41 Å, none of the Co2–Co5 pairs at 2.48 Å, none of the Co3–Co5 pairs at 2.49 Å, all of the Co1–Co4 pairs at 2.51 Å and none of the Co1–Co3 pairs at 2.51 Å", "energy_meV_per_magnetic_atom": 95}, {"order": "spins opposed in all of the Co3–Co4 pairs at 2.41 Å, none of the Co2–Co5 pairs at 2.48 Å, all of the Co3–Co5 pairs at 2.49 Å, none of the Co1–Co4 pairs at 2.51 Å and none of the Co1–Co3 pairs at 2.51 Å", "energy_meV_per_magnetic_atom": 150}]}, "ground_state": {"method": "r²SCAN", "program": "dft", "energy_above_hull_meV_per_atom": 114}, "notes_on_the_results": {"notes": ["By their coarse meshes of k-points, the list's energies can be several meV off.", "The polarisation is averaged over about 0.1 eV, and is negative since it favours the minority spin.", "This is the lowest state found from 41 collinear starts. The list's distances and energies, per Co, are from rougher runs with fewer k-points, on the structure relaxed from parallel spins. With the two compared states relaxed and with the full k-points, the best other state lies 56 meV per Co higher. The list leaves out further states, from +118 up."]}}